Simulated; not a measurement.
{"series": "Guests put into the same voids of amorphous W₃₉Si₂₃N₃₈, in which only the guest changes", "guest": "B", "host": "amorphous W₃₉Si₂₃N₃₈", "what": "One extra B atom, put in turn into each cell's roomiest void and the roomiest that lies 4.5 Å or more from that, and the lowest way that was found out of the place in which it comes to rest. That can be the site of a host atom, which it has pushed away. These are single hops, often uphill or with neighbours moving too, and not a path across the film.", "method": "Plane-wave PAW DFT in our DFT code, in neutral cells at the host's own lattice, with a Gaussian smearing of 0.1 eV and no vibrational terms. r²SCAN relaxed the atoms to about 0.025 eV/Å, and ran climbing-image elastic bands to 0.06, at the one k-point (¼, ¼, ¼) and without the program's default test that a top has only one unstable direction. Its energies are single points with a search for lower electronic states, on a shifted 2×2×2 mesh, with a smooth cutoff centred on 510 eV, and are extrapolated to no smearing. PBEsol and RPBE have the same structures, scaled to the host's volume in that functional, with no relaxation or search of their own, so a very low barrier can come out negative. They start from r²SCAN's state, or for a foreign guest from V to Ni afresh, with a moment on it.", "search": "The learned potential PET-MAD-S 1.6 let the guest fall, up to six times, to any lower state that it found within 2 Å or behind a barrier under 0.3 eV. It then pulled it in up to 16 directions until it rested in a well 2 Å or more away, and relaxed up to six of those paths. r²SCAN ran up to four of the lowest. From r²SCAN's start, another learned potential then made bands to up to 32 points around the guest, and r²SCAN ran up to three of the lowest. Where r²SCAN met a lower start, both searches proposed again from there, for up to six rounds in all. r²SCAN's lowest band from the last start that moves the guest 1.8 Å or more is given, with any that ends in a well preferred.", "definitions": "The solution energy is the cell's with the guest, less the host's and that of an atom of the guest's element. Where the host relaxed to a lower state once the guest was taken out, that state is the reference (host_settled_by_eV). The barrier is the path's top over its start, and the top over the element is the sum of those two. Any settling of the glass along the path counts in its top and end. An element's reference is its crystal, relaxed in each functional: α-rhombohedral B. A rate is (kT/h) exp(−barrier/kT), with that prefactor assumed, for a guest that is already at the start. It ignores the hop back, and so is no rate of diffusion. Neighbours lie within 0.45 Å of the sum of the two covalent radii. Charges and volumes are Bader's, and are null where the program warned of unstable basins at or beside the guest, and for Be, whose charges proved erratic. Moments are Hirshfeld's, and in a host that is otherwise no magnet a small one on the cell alone may be an artefact. atoms_near lists those within 3.6 Å of the guest, by their x, y and z from it in Å. band is at the one k-point, and gives each image's distance of the guest from its start in Å, and its energy in eV. Of the other bands, an unfinished one was usually stopped as too high, so its top is no saddle, and one to no well ends under 0.05 eV below its top. band's_warnings are the program's own codes. estimated_change_at_a_relaxed_volume_eV comes from the pressures and the bulk modulus, and isn't included in any value.", "lab_check": "This missed its check. It rests on three loose measurements of Cu's activation energy, with a mark of 25% on average. The last probably includes the energy of solution, and our mean top over the element is 58% under it. We found no value that we could use for amorphous Ta–N, Ta–Si–N, Ti–Si–N, W–N or a carbide. In 32 scored cases in metallic glasses the same barrier was on average 53% off, and too low in all. So these single hops' barriers and rates shouldn't be taken for those of long-range diffusion. No solution energy was checked.", "known_errors": "Sites differ, so in nitrides and carbides a case's mean solution energy has a standard error of about 0.24 eV (34% of its typical size), and its mean barrier one of 0.23 eV (18%). In other hosts those are 0.16 eV (26%) and 0.18 eV (16%). A missed path leaves a barrier too high, and a missed site leaves a solution energy too high and usually its barrier too low. A settling of the glass that no run exposed counts as binding, and leaves a solution energy too low. The later rounds of the search lowered the first round's top by over 0.1 eV in 161 of 791 voids. In 5% of hops the motion across the top is chiefly the host's, so the barrier of the guest's own step may differ. In 15 cases, a search twice as hard from another seed moved 90 solution energies by a mean of 0.24 eV (31% of their mean size): 22 down and 14 up by over 0.1 eV, and at worst by 2.0. It moved 88 barriers by a mean of 0.29 eV (22% of their mean size): 22 down and 24 up by over 0.1 eV, and at worst by 2.5. It moved those 15 cases' mean barriers by a mean of 0.16 eV (12% of their mean size). Going from the one k-point to the mesh moved 1309 barriers of voids and vacancies by a mean of 0.05 eV (5% of their mean size), and a 3×3×3 mesh then moved 16 voids' barriers by a mean of 0.02 eV (1% of their mean size). VASP's r²SCAN, on the same structures, differed from 23 barriers by a mean of 0.005 eV (0.5% of their mean size). The test of a top's order left 13 voids' barriers unchanged, 12 of them in metallic glasses. Three more, in trial cells of nitrides, gave no comparison, as the repeat found a lower start. No larger cell was tried.", "the_host": {"cells": "3 periodic cells with no surface, chosen from four or five for a low energy and no strong Bragg peak, though so small a cell can be partly ordered or demixed. Learned potentials quenched them from the melt (NEP89, under 1 GPa, at about 7 and 30 K/ps), with springs to keep hot anions from pairing. The learned PET-MAD-S 1.6 annealed each briefly and kept whichever of 330 or more local disturbances, swaps of unlike atoms among them, lowered it, and r²SCAN relaxed it to about zero stress. Such a glass can still settle further, and a deposited film can be more porous, less pure or crystalline.", "atoms_in_a_cell": {"N": 43, "Si": 26, "W": 43}, "in_r²SCAN_without_spin": {"density_g_cm3": 10.99, "one_cell's_rough_bulk_modulus_GPa": 190, "states_at_the_Fermi_level_per_eV_and_atom": 0.27, "mean_Bader_charges_e": {"N": -1.89, "Si": 1.61, "W": 0.91}}}, "over_the_voids": {"solution_energy_eV": {"count": 6, "mean": {"r²SCAN": -0.09, "PBEsol": -0.16, "RPBE": -0.04}, "r²SCAN's_range": [-0.98, 0.7], "r²SCAN's_standard_error": 0.25, "methods'_agreement_beyond_0.05_eV": {"on_each_member's_sign": {"agree": 5, "disagree": 0, "too_close_to_tell": 1}, "on_each_pair's_order": {"agree": 12, "disagree": 0, "too_close_to_tell": 3}}}, "barrier_eV": {"count": 6, "mean": {"PBEsol": 1.05}, "r²SCAN's_range": [0.31], "r²SCAN's_standard_error": 0.27, "methods'_agreement_beyond_0.05_eV": {"on_each_member's_sign": {"agree": 6, "disagree": 0}, "on_each_pair's_order": {"agree": 14, "disagree": 0, "too_close_to_tell": 1}}}, "top_over_the_element_eV": {"count": 6, "mean": {"RPBE": 1.08}, "r²SCAN's_range": [0.71, 1.66], "r²SCAN's_standard_error": 0.14, "methods'_agreement_beyond_0.05_eV": {"on_each_member's_sign": {"agree": 6, "disagree": 0}, "on_each_pair's_order": {"agree": 11, "disagree": 2, "too_close_to_tell": 2}}}}, "voids": [{"cell": 1, "solution_energy_eV": {"r²SCAN": -0.54, "PBEsol": -0.6, "RPBE": -0.68}, "barrier_eV": {"PBEsol": 1.37, "RPBE": 1.34}, "top_over_the_element_eV": {"PBEsol": 0.78, "RPBE": 0.66}, "end_over_start_eV": {"PBEsol": 0.56, "RPBE": 0.73}, "log10_of_the_hop's_rate_per_s": {"100 °C": {"r²SCAN": -6.5, "PBEsol": -5.6, "RPBE": -5.2, "spread": 1.3}, "400 °C": {"r²SCAN": 2.4, "PBEsol": 2.9, "RPBE": 3.1, "spread": 0.7}}, "in_r²SCAN": {"start's_distance_from_the_void_Å": 2.6, "at_the_start": {"neighbours": {"N": {"count": 1, "shortest_Å": 1.45, "mean_Å": 1.45}, "W": {"count": 4, "shortest_Å": 2.13, "mean_Å": 2.22}}, "charge_e": 0.1, "volume_Å³": 7.8, "moment_μB": 0.0}, "host_atoms_displaced_over_1_Å_at_the_start": {}, "rise_in_the_cell's_pressure_on_insertion_GPa": 1.44, "estimated_change_at_a_relaxed_volume_eV": {"solution_energy": -0.08, "barrier": 0.0}, "at_the_top": {"neighbours": {"N": {"count": 1, "shortest_Å": 1.37, "mean_Å": 1.37}, "Si": {"count": 1, "shortest_Å": 2.01, "mean_Å": 2.01}, "W": {"count": 2, "shortest_Å": 2.1, "mean_Å": 2.35}}, "charge_e": 0.23, "volume_Å³": 8.7, "moment_μB": 0.0, "atoms_near": "N 0.77 -0.36 -1.08; Si -1.60 1.20 -0.11; W -1.40 -0.89 1.28; W 0.00 1.11 2.36; N 1.90 0.59 1.97; Si 0.46 -0.66 -2.75; W 2.32 -1.67 -0.89; N -1.72 -2.49 -0.19; W 1.67 -1.51 2.15; N -2.41 1.29 -1.65; W 0.53 -3.31 0.04; W -0.70 3.32 0.49; N -0.22 0.79 -3.49"}, "moving_most_across_the_top": "the guest", "at_the_end": {"neighbours": {"N": {"count": 1, "shortest_Å": 1.47, "mean_Å": 1.47}, "Si": {"count": 1, "shortest_Å": 1.96, "mean_Å": 1.96}, "W": {"count": 3, "shortest_Å": 2.24, "mean_Å": 2.39}}, "charge_e": -0.02, "volume_Å³": 9.5, "moment_μB": 0.0}, "jump_Å": 2.02, "neighbours_left_behind": 3, "other_atoms_that_moved_over_1_Å": [], "band": [[0.0, 0.0], [0.3, 0.51], [0.5, 1.22], [0.8, 1.1], [1.4, 1.4], [1.9, 1.3], [2.0, 0.79]], "other_bands'_tops_eV": ["1.48", "1.83", "1.48 (unfinished)", "1.79 (unfinished)", "1.96 (unfinished)", "2.44 (unfinished)"], "moved_with_spin": false, "rise_in_the_cell's_pressure_from_start_to_top_GPa": 0.0}}, {"cell": 1, "solution_energy_eV": {"r²SCAN": -0.98, "PBEsol": -0.63, "RPBE": -0.72}, "barrier_eV": {"PBEsol": 1.91, "RPBE": 1.89}, "top_over_the_element_eV": {"PBEsol": 1.27, "RPBE": 1.18}, "end_over_start_eV": {"PBEsol": 1.72, "RPBE": 1.84}, "log10_of_the_hop's_rate_per_s": {"100 °C": {"r²SCAN": -18.1, "PBEsol": -12.9, "RPBE": -12.7, "spread": 5.4}, "400 °C": {"r²SCAN": -4.1, "PBEsol": -1.1, "RPBE": -1.0, "spread": 3.1}}, "in_r²SCAN": {"start's_distance_from_the_void_Å": 1.3, "at_the_start": {"neighbours": {"N": {"count": 2, "shortest_Å": 1.45, "mean_Å": 1.46}, "Si": {"count": 1, "shortest_Å": 2.02, "mean_Å": 2.02}}, "charge_e": 1.06, "volume_Å³": 7.2, "moment_μB": 0.0, "cell's_moment_μB": 0.7}, "host_atoms_displaced_over_1_Å_at_the_start": {"N": 1}, "rise_in_the_cell's_pressure_on_insertion_GPa": 0.41, "estimated_change_at_a_relaxed_volume_eV": {"solution_energy": -0.01, "barrier": -0.06}, "at_the_top": {"neighbours": {"N": {"count": 1, "shortest_Å": 1.43, "mean_Å": 1.43}, "Si": {"count": 1, "shortest_Å": 1.96, "mean_Å": 1.96}, "W": {"count": 2, "shortest_Å": 2.21, "mean_Å": 2.26}}, "charge_e": 0.07, "volume_Å³": 9.9, "moment_μB": 0.0}, "moving_most_across_the_top": "N, 1.4 Å from the guest", "at_the_end": {"neighbours": {"N": {"count": 1, "shortest_Å": 1.46, "mean_Å": 1.46}, "Si": {"count": 1, "shortest_Å": 1.93, "mean_Å": 1.93}, "W": {"count": 3, "shortest_Å": 2.18, "mean_Å": 2.45}}, "charge_e": -0.08, "volume_Å³": 10.3, "moment_μB": 0.0}, "jump_Å": 2.33, "neighbours_left_behind": 2, "other_atoms_that_moved_over_1_Å": ["N 1.2", "W 1.1"], "band": [[0.0, 0.0], [0.5, 0.18], [0.8, 1.27], [1.0, 1.11], [1.2, 1.24], [1.2, 0.59], [1.3, 0.71], [1.6, 1.76], [1.8, 2.09], [2.1, 2.27], [2.3, 2.19]], "band's_warnings": ["neb_end_point"], "other_bands'_tops_eV": ["2.92", "3.09", "3.59 (unfinished)", "3.83 (unfinished)"], "moved_with_spin": false, "rise_in_the_cell's_pressure_from_start_to_top_GPa": 0.96}}, {"cell": 2, "solution_energy_eV": {"r²SCAN": 0.7, "PBEsol": 0.53, "RPBE": 0.76}, "barrier_eV": {"r²SCAN": 0.96, "PBEsol": 0.7, "RPBE": 0.82}, "top_over_the_element_eV": {"r²SCAN": 1.66, "PBEsol": 1.22, "RPBE": 1.58}, "end_over_start_eV": {"r²SCAN": -0.07, "PBEsol": 0.05, "RPBE": -0.1}, "log10_of_the_hop's_rate_per_s": {"100 °C": {"r²SCAN": -0.1, "PBEsol": 3.5, "RPBE": 1.8, "spread": 3.6}, "400 °C": {"r²SCAN": 6.0, "PBEsol": 7.9, "RPBE": 7.0, "spread": 1.9}}, "in_r²SCAN": {"start's_distance_from_the_void_Å": 1.4, "at_the_start": {"neighbours": {"N": {"count": 2, "shortest_Å": 1.45, "mean_Å": 1.51}, "Si": {"count": 1, "shortest_Å": 2.02, "mean_Å": 2.02}}, "charge_e": 0.91, "volume_Å³": 7.9, "moment_μB": 0.0}, "host_atoms_displaced_over_1_Å_at_the_start": {}, "rise_in_the_cell's_pressure_on_insertion_GPa": -0.32, "estimated_change_at_a_relaxed_volume_eV": {"solution_energy": 0.0, "barrier": 0.0}, "at_the_top": {"neighbours": {"N": {"count": 1, "shortest_Å": 1.56, "mean_Å": 1.56}, "Si": {"count": 1, "shortest_Å": 2.1, "mean_Å": 2.1}, "W": {"count": 2, "shortest_Å": 2.4, "mean_Å": 2.49}}, "charge_e": 0.24, "volume_Å³": 9.5, "moment_μB": 0.0}, "moving_most_across_the_top": "the guest", "at_the_end": {"neighbours": {"N": {"count": 1, "shortest_Å": 1.55, "mean_Å": 1.55}, "Si": {"count": 1, "shortest_Å": 2.35, "mean_Å": 2.35}, "W": {"count": 3, "shortest_Å": 2.1, "mean_Å": 2.25}}, "charge_e": 0.08, "volume_Å³": 9.6, "moment_μB": 0.0, "cell's_moment_μB": 0.4}, "jump_Å": 2.36, "neighbours_left_behind": 2, "other_atoms_that_moved_over_1_Å": [], "band": [[0.0, 0.0], [0.4, 0.51], [1.0, 1.02], [1.4, 0.8], [1.6, 0.78], [2.2, 0.09], [2.3, 0.01], [2.4, -0.02]], "other_bands'_tops_eV": ["1.02", "1.32", "1.16 (unfinished)", "1.31 (unfinished)", "1.82 (unfinished)"], "moved_with_spin": false, "rise_in_the_cell's_pressure_from_start_to_top_GPa": -0.19}}, {"cell": 2, "doubts": ["Some of these results are doubtful; see the notes after them."], "solution_energy_eV": {"r²SCAN": -0.27, "PBEsol": -0.6, "RPBE": -0.21}, "barrier_eV": {"PBEsol": 1.34, "RPBE": 1.34}, "top_over_the_element_eV": {"PBEsol": 0.74}, "end_over_start_eV": {"PBEsol": 1.46}, "log10_of_the_hop's_rate_per_s": {"100 °C": {"r²SCAN": -5.8, "PBEsol": -5.2, "RPBE": -5.2, "spread": 0.6}, "400 °C": {"r²SCAN": 2.8, "PBEsol": 3.1, "RPBE": 3.1, "spread": 0.3}}, "in_r²SCAN": {"start's_distance_from_the_void_Å": 0.6, "at_the_start": {"neighbours": {"N": {"count": 1, "shortest_Å": 1.43, "mean_Å": 1.43}, "W": {"count": 5, "shortest_Å": 2.22, "mean_Å": 2.46}}, "charge_e": 0.29, "volume_Å³": 7.3, "moment_μB": 0.0, "cell's_moment_μB": 0.4}, "host_atoms_displaced_over_1_Å_at_the_start": {"N": 2, "W": 1}, "rise_in_the_cell's_pressure_on_insertion_GPa": -0.81, "estimated_change_at_a_relaxed_volume_eV": {"solution_energy": -0.01, "barrier": 0.01}, "at_the_top": {"neighbours": {"N": {"count": 2, "shortest_Å": 1.42, "mean_Å": 1.6}, "W": {"count": 3, "shortest_Å": 2.13, "mean_Å": 2.23}}, "charge_e": 0.77, "volume_Å³": 6.1, "moment_μB": 0.0}, "moving_most_across_the_top": "the guest", "at_the_end": {"neighbours": {"N": {"count": 2, "shortest_Å": 1.41, "mean_Å": 1.44}, "W": {"count": 3, "shortest_Å": 2.13, "mean_Å": 2.4}}, "charge_e": 1.29, "volume_Å³": 4.7, "moment_μB": 0.0}, "jump_Å": 1.88, "neighbours_left_behind": 4, "other_atoms_that_moved_over_1_Å": [], "band": [[0.0, 0.0], [0.2, 0.15], [0.6, 0.82], [1.1, 1.21], [1.2, 1.25], [1.5, 1.45], [1.7, 1.42], [1.9, 1.33]], "other_bands'_tops_eV": ["1.65", "1.83", "1.66 (unfinished)", "1.92 (unfinished)", "2.02 (unfinished)"], "moved_with_spin": false, "rise_in_the_cell's_pressure_from_start_to_top_GPa": 0.2}, "notes_on_the_results": {"doubts": ["The end lies under 0.05 eV below the top, on the band or in the single points, so the guest may fall straight back."]}}, {"cell": 3, "solution_energy_eV": {"r²SCAN": 0.14, "PBEsol": 0.03, "RPBE": 0.16}, "barrier_eV": {"r²SCAN": 1.06, "PBEsol": 0.86}, "top_over_the_element_eV": {"r²SCAN": 1.2, "RPBE": 1.28}, "end_over_start_eV": {"r²SCAN": 0.44, "PBEsol": 0.16, "RPBE": 0.5}, "log10_of_the_hop's_rate_per_s": {"100 °C": {"r²SCAN": -1.4, "PBEsol": 1.2, "RPBE": -2.3, "spread": 3.5}, "400 °C": {"r²SCAN": 5.2, "PBEsol": 6.7, "RPBE": 4.7, "spread": 2.0}}, "in_r²SCAN": {"start's_distance_from_the_void_Å": 2.7, "at_the_start": {"neighbours": {"N": {"count": 1, "shortest_Å": 1.42, "mean_Å": 1.42}, "Si": {"count": 1, "shortest_Å": 2.22, "mean_Å": 2.22}, "W": {"count": 4, "shortest_Å": 2.18, "mean_Å": 2.34}}, "charge_e": 0.26, "volume_Å³": 7.0, "moment_μB": 0.0}, "host_atoms_displaced_over_1_Å_at_the_start": {}, "rise_in_the_cell's_pressure_on_insertion_GPa": 1.09, "estimated_change_at_a_relaxed_volume_eV": {"solution_energy": -0.03, "barrier": 0.03}, "at_the_top": {"neighbours": {"N": {"count": 2, "shortest_Å": 1.44, "mean_Å": 1.51}, "Si": {"count": 1, "shortest_Å": 2.31, "mean_Å": 2.31}, "W": {"count": 1, "shortest_Å": 2.34, "mean_Å": 2.34}}, "charge_e": 1.5, "volume_Å³": 4.2, "moment_μB": 0.0}, "moving_most_across_the_top": "N, 2.0 Å from the guest", "at_the_end": {"neighbours": {"N": {"count": 3, "shortest_Å": 1.46, "mean_Å": 1.54}, "W": {"count": 1, "shortest_Å": 2.51, "mean_Å": 2.51}}, "charge_e": 2.08, "volume_Å³": 2.5, "moment_μB": 0.0}, "jump_Å": 2.03, "neighbours_left_behind": 5, "other_atoms_that_moved_over_1_Å": [], "band": [[0.0, 0.0], [0.6, 0.05], [0.8, 0.24], [1.4, 0.57], [1.6, 0.62], [1.9, 1.1], [2.0, 0.43]], "other_bands'_tops_eV": ["1.10", "1.41 (unfinished)", "1.67 (unfinished)", "2.19 (unfinished)", "2.28 (unfinished)"], "moved_with_spin": false, "rise_in_the_cell's_pressure_from_start_to_top_GPa": -1.33}}, {"cell": 3, "solution_energy_eV": {"r²SCAN": 0.4, "PBEsol": 0.29, "RPBE": 0.46}, "barrier_eV": {"r²SCAN": 0.31, "PBEsol": 0.12, "RPBE": 0.22}, "top_over_the_element_eV": {"r²SCAN": 0.71, "PBEsol": 0.42, "RPBE": 0.68}, "end_over_start_eV": {"r²SCAN": -0.25, "PBEsol": -0.47, "RPBE": -0.33}, "log10_of_the_hop's_rate_per_s": {"100 °C": {"r²SCAN": 8.7, "PBEsol": 11.3, "RPBE": 9.9, "spread": 2.6}, "400 °C": {"r²SCAN": 10.8, "PBEsol": 12.2, "RPBE": 11.5, "spread": 1.4}}, "in_r²SCAN": {"start's_distance_from_the_void_Å": 2.1, "at_the_start": {"neighbours": {"N": {"count": 1, "shortest_Å": 1.42, "mean_Å": 1.42}, "W": {"count": 2, "shortest_Å": 2.15, "mean_Å": 2.21}}, "charge_e": 0.47, "volume_Å³": 7.6, "moment_μB": 0.0}, "host_atoms_displaced_over_1_Å_at_the_start": {"W": 1}, "rise_in_the_cell's_pressure_on_insertion_GPa": 0.95, "estimated_change_at_a_relaxed_volume_eV": {"solution_energy": -0.02, "barrier": 0.0}, "at_the_top": {"neighbours": {"N": {"count": 1, "shortest_Å": 1.41, "mean_Å": 1.41}, "Si": {"count": 1, "shortest_Å": 2.33, "mean_Å": 2.33}, "W": {"count": 3, "shortest_Å": 2.18, "mean_Å": 2.25}}, "charge_e": 0.45, "volume_Å³": 7.3, "moment_μB": 0.0}, "moving_most_across_the_top": "the guest", "at_the_end": {"neighbours": {"N": {"count": 2, "shortest_Å": 1.51, "mean_Å": 1.51}, "Si": {"count": 1, "shortest_Å": 2.35, "mean_Å": 2.35}, "W": {"count": 3, "shortest_Å": 2.22, "mean_Å": 2.28}}, "charge_e": 0.81, "volume_Å³": 5.9, "moment_μB": 0.0}, "jump_Å": 1.93, "neighbours_left_behind": 1, "other_atoms_that_moved_over_1_Å": [], "band": [[0.0, 0.0], [0.3, 0.07], [0.6, 0.15], [1.0, 0.21], [1.4, 0.35], [1.8, -0.1], [1.9, -0.21]], "other_bands'_tops_eV": ["0.35 (to no well)", "0.99 (unfinished)", "1.03 (unfinished)", "1.91 (unfinished)", "1.07 (unfinished)"], "moved_with_spin": false, "rise_in_the_cell's_pressure_from_start_to_top_GPa": -0.1}}], "run_times": ["a search for paths on the learned potential PET-MAD-S 1.6 (113 atoms): 3,069 s on 16 vCPUs (Intel Xeon).", "r²SCAN relaxations and elastic bands in our DFT code, for a guest in a void, 18 runs (113 atoms): 41 to 156 s each on one H100.", "searches for saddles and their ends with a learned potential, and not DFT, 9 runs (113 atoms): 57 to 155 s each on one shared H100.", "a search for paths on the learned potential PET-MAD-S 1.6, 3 runs (113 atoms): 1,123 to 2,227 s each on 4 vCPUs (AMD EPYC, Intel Xeon).", "searches for lower electronic states, and single points in r²SCAN, PBEsol and RPBE, in our DFT code, 7 runs (112 to 113 atoms): 30 to 111 s each on one H100.", "r²SCAN relaxation of an element's crystal in our DFT code (12 atoms): 8 s on 8 vCPUs (AMD EPYC).", "PBEsol relaxation of an element's crystal in our DFT code (12 atoms): 7 s on 8 vCPUs (AMD EPYC).", "RPBE relaxation of an element's crystal in our DFT code (12 atoms): 7 s on 8 vCPUs (AMD EPYC).", "searches for lower electronic states, and single points in r²SCAN, PBEsol and RPBE, in our DFT code, 2 runs (112 atoms): 32 s each on one H200."]}